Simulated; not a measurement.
{"formula": "LiRh3", "space_group": "Imm2", "property": "Bader charges", "method": {"name": "r²SCAN, with Bader's analysis of the density", "program": "our DFT code", "known_error": "In our tests on over 100 crystals, our DFT code's and VASP's mean charges of an element differed by 0.01 e in the median, and by about 0.3 e at most, in perchlorates, where our DFT code's match a calculation with all the electrons."}, "notes": ["A Bader charge is not an oxidation state: in a salt it's usually smaller, and in an alloy it also counts how the atoms share the space.", "Our own script averages the atoms' charges, and gives any maximum of the density on a bond between two like atoms of a non-metal or metalloid to those atoms.", "Electrons between the atoms, as in an electride, count as an atom's unless the density has a maximum there."], "caution": "The crystal's structure or ground state is in some doubt; see the notes after the results.", "values": {"mean_charges_e": {"Li": 0.85, "Rh": -0.28}, "mean_basin_volumes_Å3": {"Li": 3.0, "Rh": 16.6}}, "structure": {"cell": {"a": 2.653, "b": 8.577, "c": 4.649}, "sites": [["Li", "2a", 0, 0, 0], ["Rh", "2b", 0, 0.5, 0.0105], ["Rh", "4d", 0, 0.2445, 0.3164]], "relaxed_in": "r²SCAN", "starting_structure": "a calculated one from the Materials Project"}, "ground_state": {"method": "r²SCAN", "program": "our DFT code", "energy_above_hull_meV_per_atom": 0, "magnetic_order": "none"}, "notes_on_the_results": {"notes": ["The remaining notes are on the crystal's structure and ground state.", "Learned potentials relaxed some other structures of this formula and put them higher, and DFT didn't calculate them, so one may still be lower."]}, "run_times": {"this_property": ["Our DFT code, r²SCAN single point with Bader charges (4 atoms, 4,096 k-points): 32 s on 4 vCPUs (AMD EPYC)."]}}